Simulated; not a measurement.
{"formula": "Sc3Zr3MnTe2", "space_group": "P-62m", "property": "magnetocrystalline anisotropy and orbital moments", "method": {"name": "r²SCAN with spin–orbit coupling, in the projected form, by second variation, summed by tetrahedra", "program": "dft", "known_error": "On 20 ferromagnetic metals in our tests, given their measured structures and orders, it had the measured easy direction for 16 and the anisotropy constant within a factor of two for 10, but another order can reverse its sign. r²SCAN has no unique form for spins that can tilt. On 60 random magnets with small cells, in the DFT code but with smearing, older PAW data and coarser k-meshes, the spin–orbit part in its multicollinear form, which we trust less, differed from the projected form's by a median of 21%, and had the other sign for 6. In the projected form, second variation came within 10% of self-consistent runs for 56 of the 58 of those that had both."}, "notes": ["The anisotropy is for 0 K, and includes the dipolar energy. We haven't tested the orbital moments against measurements.", "The remaining notes are on the crystal's structure and ground state.", "r²SCAN can give a metal moments that are too large, or that the real one lacks, and can choose the wrong order."], "values": {"anisotropy_constant_MJ_per_m3": -0.089, "anisotropy_energy_meV_per_magnetic_atom": -0.11, "easy_plane_at_right_angles_to": "c", "direction_is_clear_of_the_k_point_error": true, "spin_magnetisation_T": 0.18, "orbital_moments_μB": {"spins along c": {"Zr": -0.002}, "spins along a": {"Zr": -0.002}}}, "structure": {"cell": {"a": 7.732, "c": 3.878}, "sites": [["Sc", "3f", 0.3966, 0, 0], ["Zr", "3g", 0.7645, 0, 0.5], ["Mn", "1a", 0, 0, 0], ["Te", "2d", "1/3", "2/3", 0.5]], "relaxed_in": "r²SCAN", "starting_structure": "a calculated one from the Open Quantum Materials Database"}, "ground_state": {"method": "r²SCAN", "program": "dft", "energy_above_hull_meV_per_atom": 19, "magnetic_order": "ferromagnetic"}, "notes_on_the_results": {"notes": ["Spin–orbit coupling is added to the collinear state by second variation. In r²SCAN the spin moments within atomic spheres are Sc 0.07, Zr −0.06, Mn 2.90 μB.", "The spins lie in the plane at right angles to c. Along c they cost 0.112 meV per magnetic atom more, so K = −0.089 MJ/m³, to within about 0.017 from the k-points and how they are summed.", "In meV per magnetic atom, the energy along a less that along c is made of −0.129 from spin–orbit coupling in second variation with smearing, +0.006 from removing the smearing and +0.011 from the dipolar fields between the atoms (without a sample's shape). Half the change in each element's spin–orbit energy is Sc +0.017, Zr −0.041, Mn −0.052, Te −0.050. That splits what two elements cause together equally between them, and would add up to the first part if second order were exact.", "Orbital moments are means over a site's atoms, projected on orthogonalised (Löwdin) atomic orbitals, in second variation, and positive where parallel to the atom's spin.", "The anisotropy field 2|K|/M would be 1.28 T, but no field, magnetic hardness or energy product is given as a value where μ₀M is under 0.2 T.", "The dipolar part is summed over the spin density of the run without spin–orbit coupling. It leaves out each atom's field on itself, taking an atom to be all the points that lie nearest to it. With touching spheres as the atoms, it would be +0.008 meV per magnetic atom, in place of +0.011.", "In its projected form, r²SCAN sees the spin density only along the direction that is being tested, so a tilt of the spins away from that direction has no exchange field.", "The finest k-mesh has 2,000 points. The directions' energies are summed on it by tetrahedra, which have no smearing but converge more slowly with the k-mesh. The density, the spin and orbital moments and the elements' shares have a Gaussian smearing of 0.1 eV. The PAW data and the cutoff, of 528 eV, are the defaults of the DFT code."]}, "run_times": {"this_property": ["r²SCAN single point (9 atoms, 250 k-points, spin-polarised): 26 s on 4 vCPUs (Intel Xeon).", "NumPy and SciPy, dipolar sum over the spin density: 5 s on 4 vCPUs (Intel Xeon).", "r²SCAN single point with force-theorem magnetic anisotropy, continued from the converged state (9 atoms, 250 k-points, 2,000-point k-mesh for the non-self-consistent bands, spin-polarised): 3.1 min on 4 vCPUs (Intel Xeon).", "Together these used 15 vCPU-minutes."]}}